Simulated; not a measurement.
{"formula": "EuMnBi2", "space_group": "I4/mmm", "property": "plasma frequency and Fermi velocity", "method": {"name": "r²SCAN+rVV10", "program": "The DFT code and BoltzTraP2 26.3.1", "known_error": "In our tests on 28 metals, its plasma frequencies missed the measured ones by 13% in the median and were mostly too high, most of all in the magnets Fe and FeSn, at 1.7 and 2.6 times the measured."}, "notes": ["These are the figures of the magnetic order that is given, and can change much with that order.", "The remaining notes are on the crystal's structure and ground state.", "r²SCAN can make the volume of a compound of divalent Eu 5% too small.", "r²SCAN+rVV10 can give a metal moments that are too large, or that the real one lacks, and can choose the wrong order."], "caution": "Some of these results are doubtful; see the notes after them.", "values": {"plasma_frequency_eV": null, "rms_fermi_velocity_1e5_m_per_s": null, "resistivity_times_mean_free_path_1e-16_ohm_m2": null}, "structure": {"cell": {"a": 4.522, "c": 22.105}, "sites": [["Eu", "4e", 0, 0, 0.1152], ["Mn", "4d", 0, 0.5, 0.25], ["Bi", "4c", 0, 0.5, 0], ["Bi", "4e", 0, 0, 0.3285]], "relaxed_in": "r²SCAN+rVV10", "starting_structure": "a calculated one from the Materials Project"}, "ground_state": {"method": "r²SCAN+rVV10", "program": "dft", "energy_above_hull_meV_per_atom": 5, "magnetic_order": "antiferromagnetic", "kind_of_order_is_decided_in_this_method": false}, "notes_on_the_results": {"notes": ["The sums over the Fermi surface are at 300 K, without spin–orbit coupling, averaged over magnetic domains. The plasma frequency is Drude's, unscreened. All electrons are taken to have one mean free path λ, which isn't calculated. Correlations that make electrons heavier are left out. The figures below failed a check, so they are only a guide, and aren't given as values.", "The plasma frequency is 2.65 eV in the ab plane and 0.34 along c, with a root mean square of 2.17. The root-mean-square velocity is 4.53 × 10⁵ m/s. On their own k-mesh, these sums have 0.25 states per eV and atom at the Fermi level.", "The resistivity times λ is 42.1 × 10⁻¹⁶ Ω m² in the ab plane and 754 along c, with a harmonic mean of 61.5.", "These figures aren't settled: between the two densest k-meshes that were used, the lowest, the middle and the highest plasma frequency differ by 0.09, 0.25 and 0.14 eV, and their root mean square by 7%.", "A check of the slopes at some points suggests that the interpolation makes the plasma frequency about 5% too low.", "r²SCAN+rVV10 puts europium's filled 4f states too high, so the real crystal may be a semiconductor, with no Fermi surface.", "The remaining notes are on the crystal's structure and ground state.", "The crystal lies 5 meV per atom above another structure of this formula, one built by analogy in space group P4/nmm.", "The magnetic order is undecided, since the lowest states are too close to rank with confidence.", "In its magnetic order, a distortion strains the crystal by up to 0.6% and shifts atoms by up to 0.02 Å, which is averaged out in the structure that is given.", "r²SCAN puts europium's filled 4f states too high, which often closes a gap. In that functional the crystal's electrons nearly fill whole bands, so the real one may well be a semiconductor.", "Spin–orbit coupling takes the ground state's density of states at the Fermi level from 0.21 to 0.15 per eV per atom."]}, "run_times": {"this_property": ["r²SCAN+rVV10 single point with band energies, 46 runs (8 atoms, 432 k-points, spin-polarised): from 34 s (bands at 76 k-points) to 2.2 min (bands at 767 k-points) on 16 vCPUs (AMD EPYC), summing to 74 min.", "BoltzTraP2, band interpolation and Boltzmann transport, 5 runs (8 atoms): from 12 s (20 bands, 76 irreducible k-points) to 61 s (20 bands, 2,741 irreducible k-points) on 4 vCPUs (AMD EPYC), summing to 2.3 min.", "BoltzTraP2, band interpolation and Boltzmann transport, 2 runs (8 atoms, 20 bands): 3.7 min (7,909 irreducible k-points) and 19 min (16,112 irreducible k-points) on 32 vCPUs (Intel Xeon).", "Together these used 32 vCPU-hours."]}}